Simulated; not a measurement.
{"material": "amorphous Si₅₇Mg₄₃ oxide", "family": "silicate glasses and oxynitrides", "design": {"base": "Si", "second": "Mg", "second_percent": 43, "third": null, "third_percent": 0, "fourth": null, "fourth_percent": 0, "nitrogen": 0}, "nominal_atomic_percent": {"Mg": 16.73, "O": 61.09, "Si": 22.18}, "method": "One cell of this glass, which learned potentials quenched from the melt and DFT then relaxed. One cell's values scatter about the glass's. Springs kept the hot anions from pairing. So fast a quench leaves more disorder than a real glass has, and the composition may really crystallise or unmix. VASP then calculated the cells in r²SCAN+rVV10 at one k-point, without spin. A learned potential proposes how the ions follow a strain or a field, and directions in which it slides are pinned. That can leave one cell's modulus a fifth too high. The moduli are Voigt's averages, an upper bound. Neighbours are counted within 1.32 times the cation's usual distance to its three nearest anions, and their means are over the cations. The mean bond length averages each kind of bond's median. The formation energy is from the elements' crystals and molecules, with no correction. The electrons' responses are plain r²SCAN's. The spectrum is of independent electrons on a finer mesh, with the empty bands raised by HSE06's shift. Tauc's line is fitted where α is 30,000 to 200,000 per cm, and no gap is given where it ends well below the cells' lowest transitions. The index is at 633 nm, from ε∞ in a finite field, with that spectrum's dispersion.", "check_against_measurements": {"summary": "Against measurements on dense films and bulk glasses of oxides and oxynitrides, this method's mean error, and its root-mean-square error in a change, were: density 1% low and 5% (45 cases); Young's modulus 18% low and 21% (29 cases); index 1% high and 3% (34 cases); dielectric constant κ 3% low and 37% (76 cases); Tauc gap 13% low and 23% (31 cases, and 1 with no value). Over amorphous materials of all sorts, they were 1% high and 2% for 50 bond lengths, and 1% high and 13% for 53 coordination numbers. No formation energy or thermal conductivity was compared.", "properties": {"density": {"bar": "met", "least_change_taken_as_resolved": "12%"}, "Young's modulus": {"bar": "missed, with an error in a change of 21% (23% among films), against a bar of 11% and 64% for predicting no change", "least_change_taken_as_resolved": "26%"}, "refractive index": {"bar": "missed, with an error in a change of 4.1% among films, against a bar of 3.5% and 19% for predicting no change", "least_change_taken_as_resolved": "7%"}, "dielectric constant κ": {"bar": "missed, with an error in a change of 37% (45% among films), against a bar of 15% and 90% for predicting no change", "least_change_taken_as_resolved": "57%"}, "Tauc gap": {"bar": "missed, with an error in a change of 23%, against a bar of 9% and 39% for predicting no change", "least_change_taken_as_resolved": "26%"}, "mean bond length": {"bar": "missed, with an error in a change of 2.7% among films, against a bar of 2% and 22% for predicting no change", "least_change_taken_as_resolved": "4%"}, "mean coordination number": {"bar": "missed, with an error in a change of 13% (15% among films), against a bar of 10% and 69% for predicting no change", "least_change_taken_as_resolved": "17%"}}}, "atoms_in_the_cell": {"Mg": 16, "O": 60, "Si": 22}, "density_g_per_cm3": 2.711, "youngs_modulus_gpa": 108.513, "mean_coordination": 4.342, "mean_bond_length_angstrom": 1.807, "formation_energy_ev_per_atom": -2.969, "bulk_modulus_gpa": 80.768, "shear_modulus_gpa": 42.518, "failures": [], "structure_from_the_learned_potential": {"cubic_cell_side_angstrom": 10.662, "positions_angstrom": {"Mg": [[9.328, 0.823, 7.584], [4.184, 8.673, 7.131], [8.329, 6.856, 2.152], [2.595, 2.203, 1.614], [9.784, 6.394, 7.359], [6.25, 4.354, 8.062], [6.223, 1.128, 6.537], [0.684, 9.436, 7.988], [5.652, 4.152, 2.729], [0.129, 6.847, 10.06], [4.664, 6.256, 5.745], [4.197, 1.616, 8.891], [0.786, 10.475, 0.156], [8.208, 3.249, 6.084], [4.207, 0.022, 0.608], [8.408, 3.367, 1.69]], "O": [[9.995, 5.36, 8.981], [7.335, 0.269, 7.95], [5.965, 8.54, 8.363], [9.712, 7.468, 5.539], [5.351, 0.091, 9.662], [2.421, 5.302, 8.418], [0.224, 0.024, 1.919], [4.491, 2.205, 4.537], [6.712, 5.898, 9.451], [7.565, 1.536, 5.179], [8.119, 4.145, 10.522], [6.362, 6.925, 0.942], [4.028, 2.158, 0.182], [8.88, 8.927, 1.825], [8.952, 7.02, 0.281], [5.617, 4.345, 0.629], [0.383, 0.608, 8.735], [1.371, 1.744, 0.189], [3.545, 10.5, 4.834], [8.087, 3.614, 8.021], [9.814, 9.777, 6.768], [0.583, 3.498, 4.25], [9.903, 2.168, 6.227], [5.185, 4.761, 4.588], [7.593, 6.889, 4.127], [8.255, 7.421, 7.87], [7.68, 9.227, 5.074], [2.57, 9.87, 10.364], [1.815, 1.602, 5.839], [10.278, 9.032, 10.062], [4.273, 0.953, 7.041], [3.103, 7.052, 6.559], [5.927, 6.101, 7.192], [10.25, 3.68, 1.871], [5.362, 8.087, 5.506], [8.465, 0.643, 2.802], [6.056, 3.137, 6.475], [9.835, 5.791, 3.451], [4.244, 8.491, 0.845], [10.037, 9.601, 4.125], [2.425, 9.841, 7.08], [1.013, 4.009, 6.687], [5.912, 0.288, 3.612], [2.192, 2.638, 8.527], [6.93, 2.64, 2.808], [1.782, 7.303, 0.346], [0.845, 7.401, 8.077], [8.864, 5.086, 5.842], [3.626, 0.711, 2.362], [3.091, 4.723, 0.278], [3.588, 3.719, 2.507], [10.146, 2.833, 9.362], [3.342, 7.771, 8.969], [7.636, 9.43, 10.201], [7.484, 5.107, 1.965], [1.554, 5.36, 2.517], [5.826, 8.306, 2.997], [4.709, 3.592, 8.939], [3.573, 3.928, 6.447], [4.108, 6.29, 2.284]], "Si": [[6.554, 8.208, 4.472], [4.818, 3.477, 5.487], [7.233, 1.285, 3.631], [9.63, 10.178, 2.67], [2.377, 6.853, 7.964], [4.356, 0.754, 3.772], [0.873, 2.022, 9.378], [9.29, 9.082, 5.448], [8.913, 8.64, 0.158], [0.628, 2.752, 5.702], [2.895, 8.292, 10.495], [9.097, 4.06, 9.194], [2.376, 3.963, 7.545], [5.12, 7.477, 1.784], [6.941, 5.373, 0.376], [2.921, 0.443, 6.225], [6.771, 7.036, 8.208], [3.022, 5.095, 1.892], [6.61, 9.95, 9.044], [4.333, 3.72, 10.497], [8.97, 6.225, 4.769], [0.236, 4.527, 3.016]]}}, "structure_relaxed_by_dft": {"cubic_cell_side_angstrom": 10.641, "positions_angstrom": {"Mg": [[9.3, 0.808, 7.564], [4.171, 8.667, 7.102], [8.33, 6.839, 2.156], [2.577, 2.196, 1.628], [9.772, 6.389, 7.339], [6.218, 4.347, 8.032], [6.201, 1.119, 6.539], [0.672, 9.409, 7.992], [5.656, 4.147, 2.716], [0.129, 6.822, 10.039], [4.642, 6.26, 5.691], [4.175, 1.603, 8.881], [0.784, 10.456, 0.147], [8.178, 3.232, 6.08], [4.194, 0.036, 0.609], [8.398, 3.381, 1.691]], "O": [[9.966, 5.358, 8.954], [7.327, 0.267, 7.939], [5.947, 8.526, 8.348], [9.698, 7.443, 5.527], [5.34, 0.099, 9.649], [2.419, 5.289, 8.41], [0.244, 0.023, 1.912], [4.48, 2.189, 4.524], [6.688, 5.886, 9.416], [7.551, 1.51, 5.183], [8.105, 4.15, 10.51], [6.353, 6.925, 0.922], [4.019, 2.15, 0.192], [8.88, 8.889, 1.829], [8.925, 6.986, 0.276], [5.607, 4.339, 0.624], [0.367, 0.606, 8.727], [1.373, 1.744, 0.193], [3.54, 10.458, 4.832], [8.053, 3.6, 8.012], [9.8, 9.749, 6.766], [0.577, 3.487, 4.236], [9.876, 2.16, 6.223], [5.176, 4.753, 4.562], [7.573, 6.879, 4.121], [8.233, 7.412, 7.837], [7.682, 9.217, 5.057], [2.567, 9.863, 10.326], [1.812, 1.601, 5.814], [10.263, 8.999, 10.034], [4.26, 0.939, 7.034], [3.1, 7.043, 6.542], [5.898, 6.093, 7.154], [10.246, 3.694, 1.847], [5.354, 8.096, 5.497], [8.454, 0.619, 2.802], [6.041, 3.126, 6.455], [9.81, 5.778, 3.44], [4.238, 8.487, 0.839], [10.048, 9.577, 4.124], [2.401, 9.818, 7.079], [1.007, 4.005, 6.674], [5.903, 0.278, 3.589], [2.186, 2.621, 8.503], [6.941, 2.642, 2.822], [1.778, 7.294, 0.346], [0.845, 7.384, 8.066], [8.841, 5.06, 5.831], [3.602, 0.7, 2.361], [3.078, 4.716, 0.285], [3.586, 3.709, 2.508], [10.124, 2.837, 9.355], [3.347, 7.753, 8.952], [7.619, 9.415, 10.196], [7.458, 5.109, 1.971], [1.566, 5.371, 2.548], [5.82, 8.301, 2.988], [4.681, 3.583, 8.912], [3.56, 3.918, 6.42], [4.115, 6.284, 2.278]], "Si": [[6.546, 8.207, 4.46], [4.806, 3.468, 5.463], [7.228, 1.271, 3.63], [9.632, 10.146, 2.669], [2.378, 6.837, 7.949], [4.345, 0.736, 3.765], [0.866, 2.022, 9.363], [9.288, 9.059, 5.44], [8.895, 8.612, 0.157], [0.621, 2.744, 5.691], [2.893, 8.284, 10.471], [9.071, 4.054, 9.175], [2.375, 3.953, 7.53], [5.118, 7.476, 1.775], [6.931, 5.375, 0.368], [2.903, 0.435, 6.215], [6.747, 7.022, 8.175], [3.022, 5.094, 1.898], [6.597, 9.93, 9.032], [4.319, 3.713, 10.478], [8.944, 6.204, 4.762], [0.245, 4.529, 3.01]]}}, "run_times": ["melt and quench on the learned potential PET-MAD-S 1.6, 6 runs (98 to 100 atoms): 5,175 to 6,901 s each on 4 vCPUs (AMD EPYC).", "r²SCAN+rVV10 relaxation in VASP, 6 runs (98 to 100 atoms): 202 to 450 s each on 16 vCPUs (AMD EPYC, Intel Xeon).", "r²SCAN response to a field in VASP, 4 runs (98 to 100 atoms): 485 to 956 s each on 16 vCPUs (AMD EPYC, Intel Xeon).", "r²SCAN+rVV10 force constants in VASP, 4 runs (98 to 100 atoms): 389 to 696 s each on 16 vCPUs (AMD EPYC, Intel Xeon).", "r²SCAN+rVV10 elastic constants in VASP, 6 runs (98 to 100 atoms): 620 to 984 s each on 16 vCPUs (AMD EPYC, Intel Xeon).", "HSE06 levels in VASP, 4 runs (98 to 100 atoms): 87 to 128 s each on 16 vCPUs (AMD EPYC, Intel Xeon).", "r²SCAN optical spectrum in VASP, 4 runs (98 to 100 atoms): 309 to 447 s each on 16 vCPUs (AMD EPYC, Intel Xeon)."]}